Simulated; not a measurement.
{"formula": "HfRhBi", "space_group": "F-43m", "property": "core-level shift in X-ray photoemission", "of": {"line": "Rh 3d", "reference": "rhodium, in space group 225"}, "method": {"name": "r²SCAN without spin–orbit coupling, with a core electron taken out of one atom in a supercell of 24 atoms, and the valence electrons relaxed (ΔSCF). Our own script subtracts the reference crystal's result", "program": "VASP 6.6.1, with our DFT code and pydefect 0.10.1 for a charged supercell's images", "known_error": "In our tests on 31 lines of mostly covalent crystals with a gap and no oxygen or halogen, it missed the measured shifts by 0.3 eV on average, usually too high, and by about 0.9 in diamond, AlN and ZnS, while in ionic oxides most shifts were about 1 eV too high."}, "notes": ["The hole leaves the supercell charged. The screening part includes a correction of +0.14 eV for its periodic images, with the electrons' permittivity of 18.5 that our DFT code gives in r²SCAN.", "Counted from the valence band's top, as the known error's measurements of such crystals are too, a shift tells as much of that top as of the atom's charge. Counted from the Fermi level, as most spectra are, the line would lie higher by up to that top's real distance from the conduction band. The top is r²SCAN's, whose error differs between kinds of state, so a small shift between two crystals with unlike tops may be the functional's.", "If the valence band's top is mainly of the p states of Bi, spin–orbit coupling would raise it, and the shift with it, by tenths of an eV.", "A positive shift is a higher binding energy than the reference's. The initial-state part is from the level's depth in the ground state, and the screening part is positive where the hole is screened less well than in the reference. Satellites, vibrations and surfaces are left out.", "The level's depth is from the crystal's own cell, and the screening part from two runs of the supercell with the same settings, with the hole and without. There the hole's atom is a species of its own, and the others may have softer PAW files.", "The reference was calculated at its measured structure.", "The remaining notes are on the crystal's structure and ground state.", "The ground state's two gaps alone don't show whether spin–orbit coupling has inverted the bands.", "Without spin–orbit coupling, the gap in r²SCAN of a compound of Pb, Bi or Po can be far wider than the real one, as it is in PbTe and Bi₂Te₃."], "structure": {"cell": {"a": 6.379}, "sites": [["Hf", "4a", 0, 0, 0], ["Rh", "4c", 0.25, 0.25, 0.25], ["Bi", "4b", 0.5, 0.5, 0.5]], "relaxed_in": "r²SCAN", "starting_structure": "a calculated one, made by putting other elements into a structure from the Materials Project or the Crystallography Open Database and relaxing it with the learned potential PET-OMat"}, "values": {"binding_energy_from_the_valence_band_top_eV": 307.34, "binding_energy_shift_eV": 0.14, "initial_state_part_eV": -0.58, "screening_part_eV": 0.72, "counted_from": "the valence band's top", "reference_counted_from": "the Fermi level"}, "ground_state": {"method": "r²SCAN", "program": "our DFT code", "energy_above_hull_meV_per_atom": 0, "magnetic_order": "none"}, "run_times": {"this_property": ["Our DFT code, r²SCAN DFPT permittivity and Born charges with their ground state (3 atoms, 8×8×8 k-mesh, 12×12×12 k-mesh for the density and further k-points of its own for the field's response): 39 s on 4 vCPUs (AMD EPYC).", "pydefect, image-charge correction: 2 s on 4 vCPUs (AMD EPYC).", "Its runs, timed or not, include those on its reference."]}}